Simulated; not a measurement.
{"formula": "CeBS3", "space_group": "Pna2_1", "property": "band gap", "method": {"name": "HSE06, without phonons or spin–orbit coupling", "program": "dft", "known_error": "We have no test on such magnets, and in our tests on 44 magnetic insulators of 3d metals HSE06 missed the measured gap by 0.7 eV on average."}, "notes": ["Coordinates of k are in the reciprocal axes of the conventional cell.", "The remaining notes are on the crystal's structure and ground state.", "r²SCAN leaves the 4f electron of trivalent Ce at the Fermi level, which can make an insulator a metal. A partly filled 4f shell has several states in r²SCAN, and a calculation can end in one that is up to 0.1 eV per atom above the lowest.", "r²SCAN can choose the wrong magnetic order, or give one to a crystal that really has none."], "structure": {"cell": {"a": 7.687, "b": 6.023, "c": 8.979}, "sites": [["Ce", "4a", 0.115, 0.0733, 0], ["B", "4a", 0.147, 0.5953, 0.1711], ["S", "4a", 0.0023, 0.5941, 0.0132], ["S", "4a", 0.2029, 0.8658, 0.7024], ["S", "4a", 0.1721, 0.835, 0.2931]], "relaxed_in": "r²SCAN", "starting_structure": "a measured one from the Crystallography Open Database"}, "values": {"band_gap_eV": 3.34, "gap_type": "direct", "valence_top_at": "zone-boundary point k = (0, 0.5, 0.5)", "conduction_bottom_at": "zone-boundary point k = (0, 0.5, 0.5)", "least_direct_gap_eV": 3.34}, "ground_state": {"method": "r²SCAN", "program": "dft", "energy_above_hull_meV_per_atom": 0, "band_gap_eV": 0.93, "magnetic_order": "ferromagnetic"}, "notes_on_the_results": {"notes": ["Both edges belong to the majority spin."]}, "run_times": {"this_property": ["HSE06 single point with band energies (20 atoms, 24 k-points, bands at 6 k-points, spin-polarised): 29 min on 16 vCPUs (AMD EPYC)."]}}